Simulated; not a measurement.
{"material": "amorphous SiO₂/largely crystalline HfO₂ with an oxide layer of 50% In and 50% Nb", "family": "dipole layers between amorphous silica and largely crystalline hafnia", "design": {"dopant": "Nb", "codopant": "In", "share": 50}, "added_cations_1e14_per_cm2": {"In": 3.63, "Nb": 3.63}, "method": "Learned potentials made this structure. NEP89 quenched the two films, and PET-MAD relaxed them, and then, with every mass set to 25 u, melted the middle of the stack at 5000 K, held it at 3200 K for 4.5 ps, cooled it to 1400 K in 9 ps and then to 100 K, and relaxed it. r²SCAN at 500 eV (PAW, Γ point, dipole correction) then relaxed it for up to 12 steps, towards 0.12 eV/Å. Atoms tagged 0 stayed where the potentials put them, and those tagged 2 moved as one body. The undoped stacks' and crystalline oxides' values were calculated beforehand in the DFT code, with the same PAW files. A threshold shift is the vacuum step of a blank, which is the same stack with a layer of HfO₂, less this stack's.", "check_against_measurements": "This method missed its check: for six elements, differences between mean shifts were 0.32 V off, where 0.25 was allowed and predicting no change gives 0.44. That supports a large change's direction, and not its size. The other quantities are unchecked. No measured shift was compared for In. No measured shift was compared for Nb.", "limits": "There is no silicon channel, gate metal or fixed charge, and the layer was put at the interface by hand. The potentials have no explicit long-range electrostatics. PET-MAD's energies favour large dipoles more than r²SCAN's do, so it probably exaggerates differences between layers. The slab's free faces can set its gap. The melt's height is fixed by an assumed volume for each oxide, which the added thickness mostly repeats.", "note": "This is one small glass. Its step scatters from glass to glass by 0.6 to 1.2 V, depending on the layer, so only the mean of many is a prediction. A state's shares are as the DFT code divides it among the atoms, and another division would give other shares.", "zero_of_the_shifts": "The blank only adds HfO₂ to HfO₂, which should shift nothing, yet its vacuum step lies 0.26 ± 0.05 V from that of the stack with no layer, for an unknown cause. So the zero of these shifts is unsure by about that much, and those from the blank were mostly more negative than the measured ones. This layer's mean shift is negative from the blank and positive from the stack with no layer, so the calculation doesn't show which way it moves a threshold.", "threshold_shift_of_all_cells_V": {"mean": -0.036, "standard_error": 0.068, "cells": 126, "mean_from_the_stack_with_no_layer": 0.229}, "r2SCAN": {"vacuum_step_hafnia_less_silica_eV": -2.197, "slab_gap_eV": 2.957, "highest_filled_state_shares": {"Si": 0.04, "O": 0.95, "Hf": 0.0, "In": 0.01, "Nb": 0.0}, "lowest_empty_state_shares": {"Si": 0.0, "O": 0.32, "Hf": 0.03, "In": 0.08, "Nb": 0.56}, "threshold_shift_V": 1.345, "largest_force_left_eV_per_angstrom": 0.106, "dopants": {"In": {"effective_coordination_number": 4.75, "oxygen_bond_angstrom": 2.127, "share_of_its_oxygens_on_Si": 0.16, "share_of_its_oxygens_on_Hf": 0.53}, "Nb": {"effective_coordination_number": 4.36, "oxygen_bond_angstrom": 1.907, "share_of_its_oxygens_on_Si": 0.11, "share_of_its_oxygens_on_Hf": 0.5}}, "Si_O_Si_bridges": 45, "oxygens_on_one_Si": 6, "O_O_bonds": 0}, "structure_from_the_learned_potentials": {"cell_angstrom": [10.5, 10.5, 29.0], "elements": "Si O Si O O O O O O Si O O O O Si Si O Si O Si O O O O Si O Si Si O O Si O O Si Si Si O O O Si O Si O O O Si Si Si Si O O O O O O O O O O O Si Si O O Si O O Si O O O O O O O Hf Hf O O Hf O O O Hf O O Hf O Hf O O Hf O Hf O O Hf Hf O O Hf O O Hf O O O O Hf Hf Hf O O O O O Hf O Hf O O O O O O O O Hf Hf O O O Hf Hf Hf O O O O O O Hf Hf O In Nb O O O Nb O O O O O O O Nb Nb In O O O O O In In O", "tags": "000101000011010100011110011110011111011001010010000110010001110111100011112121111121212121212111112212112121222211122122222112111221221212221222111111111111111111111111", "positions_angstrom": [[9.522, 5.212, 6.223], [1.116, 10.161, 7.433], [8.882, 2.516, 6.216], [1.794, 9.67, 11.598], [2.77, 6.05, 5.39], [8.169, 2.966, 12.268], [8.828, 3.955, 5.439], [6.67, 3.954, 8.789], [2.35, 8.626, 5.508], [1.227, 9.735, 5.843], [1.478, 0.316, 16.639], [9.816, 5.197, 12.177], [7.623, 1.512, 5.949], [4.523, 8.2, 9.961], [9.323, 7.994, 6.162], [3.344, 4.412, 8.975], [2.025, 3.406, 5.128], [4.542, 7.228, 8.673], [2.175, 1.933, 7.178], [2.832, 0.231, 10.873], [8.278, 0.961, 10.647], [0.76, 1.791, 9.333], [2.477, 1.748, 11.331], [5.944, 7.46, 7.854], [6.15, 8.318, 6.474], [4.378, 10.465, 11.223], [9.219, 6.646, 11.753], [9.991, 7.909, 9.281], [2.772, 0.185, 9.255], [8.635, 5.38, 7.59], [1.447, 2.0, 5.721], [6.702, 9.567, 10.015], [6.087, 2.29, 10.728], [6.835, 6.126, 13.689], [9.376, 3.789, 11.532], [1.406, 2.695, 10.544], [1.71, 0.561, 5.0], [4.23, 3.089, 9.183], [5.705, 8.653, 12.352], [3.375, 7.465, 5.958], [9.518, 6.581, 5.38], [7.267, 1.734, 11.682], [7.717, 8.217, 6.055], [4.213, 5.749, 9.307], [3.365, 7.484, 7.584], [2.111, 4.739, 6.104], [1.276, 8.088, 11.469], [8.258, 4.146, 8.565], [6.875, 0.624, 7.115], [3.033, 4.495, 7.399], [9.944, 7.774, 7.668], [7.735, 6.542, 12.384], [0.23, 2.932, 11.594], [5.924, 9.937, 6.567], [8.842, 2.826, 7.814], [9.435, 9.35, 9.764], [4.935, 7.755, 5.503], [0.576, 4.932, 6.602], [10.242, 9.147, 5.474], [1.007, 7.807, 9.869], [8.118, 10.235, 9.596], [5.766, 2.688, 9.206], [5.98, 1.523, 8.107], [9.086, 6.835, 10.123], [5.399, 9.221, 10.894], [8.953, 4.111, 10.006], [5.27, 5.941, 13.394], [1.67, 0.915, 8.331], [10.326, 1.927, 5.844], [8.086, 10.448, 7.96], [2.051, 4.075, 9.928], [2.373, 7.136, 12.116], [3.324, 9.28, 18.361], [8.465, 8.886, 19.832], [1.481, 4.719, 23.995], [3.276, 7.813, 19.886], [8.486, 6.164, 22.465], [0.009, 9.166, 18.209], [8.63, 6.438, 20.286], [10.278, 7.896, 19.936], [8.893, 2.545, 15.858], [3.625, 1.196, 14.83], [6.729, 2.329, 21.989], [3.299, 2.645, 19.855], [1.474, 2.276, 23.932], [8.357, 6.785, 16.84], [3.23, 3.572, 23.571], [1.519, 8.969, 20.146], [6.731, 3.579, 23.576], [6.536, 0.854, 12.844], [4.984, 9.97, 23.992], [5.02, 10.387, 18.79], [10.228, 7.571, 21.974], [1.482, 5.161, 18.766], [7.336, 3.778, 17.834], [1.534, 1.223, 20.19], [6.675, 7.719, 19.909], [1.647, 10.43, 18.599], [6.734, 10.298, 22.178], [8.487, 9.976, 23.99], [6.823, 2.604, 19.765], [3.234, 5.043, 22.18], [6.655, 1.123, 18.345], [4.831, 5.265, 18.143], [10.23, 10.298, 22.168], [5.1, 3.727, 19.625], [3.229, 2.322, 21.984], [10.182, 1.339, 18.149], [4.984, 0.913, 22.47], [10.234, 8.825, 23.558], [1.482, 0.91, 22.457], [10.223, 2.325, 21.978], [10.435, 6.652, 18.225], [5.028, 3.96, 16.539], [8.47, 3.784, 20.08], [8.482, 2.283, 23.941], [4.984, 6.161, 22.468], [1.454, 6.431, 20.348], [3.235, 8.824, 23.562], [6.744, 7.577, 21.983], [3.237, 7.57, 21.979], [3.236, 10.294, 22.171], [4.978, 4.722, 24.0], [3.126, 6.437, 18.341], [6.665, 6.115, 18.693], [1.483, 7.528, 23.927], [3.463, 1.339, 18.238], [8.561, 5.276, 18.565], [10.192, 2.618, 19.836], [8.494, 7.533, 23.94], [6.733, 5.049, 22.186], [3.013, 3.937, 18.187], [8.482, 0.917, 22.463], [1.483, 6.156, 22.461], [7.006, 3.367, 15.861], [4.977, 2.279, 23.945], [1.499, 3.723, 20.193], [4.989, 7.529, 23.938], [8.483, 4.727, 23.996], [10.233, 5.043, 22.176], [5.017, 9.007, 20.259], [6.739, 8.826, 23.568], [10.229, 3.573, 23.567], [1.485, 9.97, 23.982], [8.445, 10.49, 18.471], [6.668, 7.952, 16.354], [0.282, 0.862, 14.478], [8.528, 1.252, 20.28], [6.405, 8.917, 18.175], [9.88, 8.074, 16.729], [6.053, 1.721, 15.272], [10.282, 4.097, 18.327], [4.958, 1.238, 20.347], [7.102, 7.462, 14.615], [5.85, 9.589, 15.577], [0.58, 8.277, 15.408], [3.66, 9.326, 14.064], [0.103, 1.809, 16.049], [5.291, 0.307, 14.288], [3.446, 2.594, 16.393], [1.426, 3.085, 16.013], [8.529, 9.377, 16.562], [5.32, 6.802, 16.651], [10.307, 7.802, 12.204], [4.867, 6.472, 20.322], [1.893, 10.068, 14.709], [4.102, 7.532, 13.046], [7.294, 4.82, 14.566]]}, "structure_after_r2SCAN": {"cell_angstrom": [10.5, 10.5, 29.0], "elements": "Si O Si O O O O O O Si O O O O Si Si O Si O Si O O O O Si O Si Si O O Si O O Si Si Si O O O Si O Si O O O Si Si Si Si O O O O O O O O O O O Si Si O O Si O O Si O O O O O O O Hf Hf O O Hf O O O Hf O O Hf O Hf O O Hf O Hf O O Hf Hf O O Hf O O Hf O O O O Hf Hf Hf O O O O O Hf O Hf O O O O O O O O Hf Hf O O O Hf Hf Hf O O O O O O Hf Hf O In Nb O O O Nb O O O O O O O Nb Nb In O O O O O In In O", "tags": "000101000011010100011110011110011111011001010010000110010001110111100011112121111121212121212111112212112121222211122122222112111221221212221222111111111111111111111111", "positions_angstrom": [[9.522, 5.212, 6.223], [1.116, 10.161, 7.433], [8.882, 2.516, 6.216], [1.93, 9.788, 11.619], [2.77, 6.05, 5.39], [8.237, 3.062, 12.235], [8.828, 3.955, 5.439], [6.67, 3.954, 8.789], [2.35, 8.626, 5.508], [1.227, 9.735, 5.843], [2.122, 1.045, 16.586], [9.869, 5.277, 12.178], [7.623, 1.512, 5.949], [4.51, 8.288, 9.87], [9.323, 7.994, 6.162], [3.36, 4.426, 8.967], [2.025, 3.406, 5.128], [4.542, 7.228, 8.673], [2.175, 1.933, 7.178], [2.956, 0.304, 10.833], [8.368, 1.025, 10.585], [0.779, 1.787, 9.355], [2.568, 1.814, 11.301], [5.944, 7.46, 7.854], [6.15, 8.318, 6.474], [4.505, 10.517, 11.139], [9.383, 6.77, 11.762], [10.129, 7.977, 9.274], [2.82, 0.228, 9.225], [8.635, 5.38, 7.59], [1.447, 2.0, 5.721], [6.794, 9.593, 9.957], [6.139, 2.31, 10.723], [7.143, 6.664, 13.84], [9.447, 3.882, 11.503], [1.449, 2.721, 10.531], [1.71, 0.561, 5.0], [4.24, 3.102, 9.195], [5.866, 8.564, 12.148], [3.375, 7.465, 5.958], [9.518, 6.581, 5.38], [7.388, 1.82, 11.611], [7.717, 8.217, 6.055], [4.225, 5.76, 9.321], [3.365, 7.484, 7.584], [2.111, 4.739, 6.104], [1.458, 8.195, 11.504], [8.258, 4.146, 8.565], [6.875, 0.624, 7.115], [3.033, 4.495, 7.399], [9.944, 7.774, 7.668], [7.927, 6.854, 12.435], [0.283, 3.0, 11.579], [5.924, 9.937, 6.567], [8.842, 2.826, 7.814], [9.557, 9.421, 9.742], [4.935, 7.755, 5.503], [0.576, 4.932, 6.602], [10.242, 9.147, 5.474], [1.15, 7.898, 9.899], [8.206, 10.26, 9.574], [5.771, 2.688, 9.201], [5.98, 1.523, 8.107], [9.249, 6.908, 10.139], [5.467, 9.236, 10.785], [8.991, 4.176, 9.988], [5.556, 6.428, 13.853], [1.67, 0.915, 8.331], [10.326, 1.927, 5.844], [8.086, 10.448, 7.96], [2.058, 4.108, 9.907], [2.602, 7.358, 12.248], [4.048, 10.049, 18.303], [9.211, 9.693, 19.779], [2.227, 5.557, 23.944], [4.01, 8.613, 19.833], [9.232, 7.002, 22.414], [0.754, 9.905, 18.144], [9.349, 7.238, 20.233], [11.015, 8.687, 19.87], [9.502, 3.147, 15.926], [4.143, 1.823, 14.862], [7.475, 3.166, 21.938], [4.018, 3.426, 19.806], [2.22, 3.113, 23.882], [9.078, 7.542, 16.748], [3.976, 4.409, 23.52], [2.252, 9.779, 20.097], [7.477, 4.416, 23.525], [6.758, 0.935, 12.832], [5.73, 10.807, 23.941], [5.745, 11.157, 18.707], [10.974, 8.409, 21.923], [2.191, 5.944, 18.731], [8.012, 4.538, 17.856], [2.272, 2.029, 20.148], [7.417, 8.512, 19.858], [2.365, 11.213, 18.55], [7.48, 11.136, 22.128], [9.233, 10.814, 23.939], [7.547, 3.395, 19.708], [3.98, 5.88, 22.129], [7.378, 1.913, 18.253], [5.533, 5.998, 18.126], [10.976, 11.135, 22.117], [5.813, 4.522, 19.633], [3.975, 3.159, 21.933], [10.938, 2.088, 18.148], [5.73, 1.75, 22.419], [10.98, 9.663, 23.507], [2.228, 1.747, 22.406], [10.968, 3.163, 21.927], [11.126, 7.413, 18.175], [5.705, 4.559, 16.602], [9.191, 4.585, 20.059], [9.228, 3.121, 23.89], [5.73, 6.998, 22.417], [2.176, 7.244, 20.299], [3.981, 9.661, 23.511], [7.49, 8.414, 21.932], [3.983, 8.407, 21.928], [3.982, 11.132, 22.12], [5.724, 5.559, 23.949], [3.853, 7.197, 18.338], [7.397, 6.949, 18.578], [2.229, 8.366, 23.876], [4.156, 2.104, 18.182], [9.277, 6.038, 18.536], [10.924, 3.411, 19.799], [9.239, 8.37, 23.889], [7.479, 5.887, 22.135], [3.71, 4.709, 18.158], [9.228, 1.754, 22.412], [2.229, 6.993, 22.41], [7.612, 3.93, 15.918], [5.723, 3.116, 23.894], [2.226, 4.536, 20.171], [5.735, 8.367, 23.887], [9.229, 5.564, 23.946], [10.978, 5.88, 22.125], [5.754, 9.809, 20.195], [7.485, 9.664, 23.517], [10.975, 4.41, 23.516], [2.231, 10.807, 23.931], [9.17, 11.274, 18.393], [7.29, 8.548, 16.389], [0.917, 1.606, 14.427], [9.247, 2.055, 20.225], [7.156, 9.669, 18.145], [10.564, 8.84, 16.656], [6.645, 2.334, 15.185], [10.992, 4.863, 18.302], [5.697, 2.023, 20.273], [7.539, 8.092, 14.603], [6.366, 10.205, 15.789], [1.255, 8.969, 15.31], [4.187, 9.864, 14.1], [0.764, 2.521, 16.012], [5.751, 0.843, 14.45], [4.049, 3.336, 16.323], [2.045, 3.847, 16.014], [9.275, 10.174, 16.496], [5.895, 7.449, 16.62], [10.505, 7.868, 12.231], [5.625, 7.275, 20.268], [2.436, 10.722, 14.652], [4.295, 7.891, 13.215], [7.807, 5.432, 14.707]]}, "run_times": ["melt and quench of 2 cells with the learned potential PET-MAD, 64 runs (168 atoms): 4,223 to 6,777 s each on 4 vCPUs (AMD EPYC).", "r²SCAN relaxation, 127 runs (168 atoms): 143 to 1,041 s each on 16 vCPUs (AMD EPYC, Intel Xeon).", "HSE06 single point, 4 runs (168 atoms): 606 to 761 s each on 16 vCPUs (AMD EPYC, Intel Xeon)."]}